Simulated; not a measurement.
{"material": "amorphous SiO₂/largely crystalline HfO₂ with an oxide layer of 75% Ti and 25% W", "family": "dipole layers between amorphous silica and largely crystalline hafnia", "design": {"dopant": "W", "codopant": "Ti", "share": 75}, "added_cations_1e14_per_cm2": {"Ti": 5.44, "W": 1.81}, "method": "Learned potentials made this structure. NEP89 quenched the two films, and PET-MAD relaxed them, and then, with every mass set to 25 u, melted the middle of the stack at 5000 K, held it at 3200 K for 4.5 ps, cooled it to 1400 K in 9 ps and then to 100 K, and relaxed it. r²SCAN at 500 eV (PAW, Γ point, dipole correction) then relaxed it for up to 12 steps, towards 0.12 eV/Å. Atoms tagged 0 stayed where the potentials put them, and those tagged 2 moved as one body. The undoped stacks' and crystalline oxides' values were calculated beforehand in the DFT code, with the same PAW files. A threshold shift is the vacuum step of a blank, which is the same stack with a layer of HfO₂, less this stack's.", "check_against_measurements": "This method missed its check: for six elements, differences between mean shifts were 0.32 V off, where 0.25 was allowed and predicting no change gives 0.44. That supports a large change's direction, and not its size. The other quantities are unchecked. Measured with Ti alone, in other stacks: about +0.25 V for 1 nm of its oxide (Maeng et al., Applied Physics Letters 96, 082905, 2010). No measured shift was compared for W.", "limits": "There is no silicon channel, gate metal or fixed charge, and the layer was put at the interface by hand. The potentials have no explicit long-range electrostatics. PET-MAD's energies favour large dipoles more than r²SCAN's do, so it probably exaggerates differences between layers. The slab's free faces can set its gap. The melt's height is fixed by an assumed volume for each oxide, which the added thickness mostly repeats.", "note": "This is one small glass. Its step scatters from glass to glass by 0.6 to 1.2 V, depending on the layer, so only the mean of many is a prediction. A state's shares are as the DFT code divides it among the atoms, and another division would give other shares.", "zero_of_the_shifts": "The blank only adds HfO₂ to HfO₂, which should shift nothing, yet its vacuum step lies 0.26 ± 0.05 V from that of the stack with no layer, for an unknown cause. So the zero of these shifts is unsure by about that much, and those from the blank were mostly more negative than the measured ones. This layer's mean shift is negative from the blank and positive from the stack with no layer, so the calculation doesn't show which way it moves a threshold.", "threshold_shift_of_all_cells_V": {"mean": -0.244, "standard_error": 0.078, "cells": 125, "mean_from_the_stack_with_no_layer": 0.011}, "r2SCAN": {"vacuum_step_hafnia_less_silica_eV": -1.721, "slab_gap_eV": 2.957, "highest_filled_state_shares": {"O": 0.95, "Si": 0.02, "Hf": 0.02, "Ti": 0.01, "W": 0.0}, "lowest_empty_state_shares": {"O": 0.19, "Si": 0.0, "Hf": 0.02, "Ti": 0.7, "W": 0.09}, "threshold_shift_V": 0.63, "largest_force_left_eV_per_angstrom": 0.325, "dopants": {"Ti": {"effective_coordination_number": 4.07, "oxygen_bond_angstrom": 1.85, "share_of_its_oxygens_on_Si": 0.52, "share_of_its_oxygens_on_Hf": 0.3}, "W": {"effective_coordination_number": 5.02, "oxygen_bond_angstrom": 1.866, "share_of_its_oxygens_on_Si": 0.0, "share_of_its_oxygens_on_Hf": 0.82}}, "Si_O_Si_bridges": 41, "oxygens_on_one_Si": 14, "O_O_bonds": 0}, "structure_from_the_learned_potentials": {"cell_angstrom": [10.5, 10.5, 30.0], "elements": "O O O Si O O Si Si O O O O O O Si O O Si Si O O O Si O O Si Si Si Si O O O Si Si O O O O O O O O O Si O Si O O O O O O Si Si Si O Si O Si O Si O O Si O Si Si O O O O O O O Hf Hf O O O Hf O O O Hf O Hf Hf O O O O Hf O Hf O O Hf O Hf O Hf O O Hf O Hf O O O O O O Hf O O O O Hf Hf Hf O O O O O Hf O Hf O O O Hf Hf Hf O O Hf O Hf O O O O O O O O Ti Ti Ti O O Ti O O O O O O O O W O O O O Ti W O Ti", "tags": "01010100010011000111100111110000001010000111001100110011100000001111001121211112211112222111111121111222212212222111221122211112121121122122112111111111111111111111111111", "positions_angstrom": [[1.491, 1.993, 9.042], [2.244, 4.228, 10.436], [9.067, 2.102, 5.536], [9.181, 0.439, 16.592], [9.126, 8.83, 7.694], [1.989, 5.884, 12.48], [10.117, 4.784, 8.418], [3.852, 3.66, 6.705], [1.049, 8.034, 7.761], [6.677, 6.406, 10.371], [8.272, 7.332, 5.694], [5.706, 0.946, 8.263], [7.114, 2.254, 9.906], [0.397, 10.201, 8.691], [5.2, 6.271, 7.32], [8.322, 10.027, 5.499], [3.523, 3.583, 8.265], [1.161, 0.564, 9.772], [3.006, 4.843, 11.735], [1.874, 1.65, 15.167], [8.949, 9.417, 12.177], [2.605, 4.09, 5.793], [10.39, 8.672, 8.696], [2.529, 10.244, 10.198], [8.907, 6.723, 12.041], [7.306, 2.58, 11.49], [8.963, 0.267, 11.293], [0.548, 2.501, 15.363], [1.323, 4.971, 6.168], [8.034, 4.657, 5.89], [4.728, 7.453, 6.314], [4.507, 6.543, 8.767], [7.152, 0.854, 9.014], [3.943, 8.838, 6.61], [2.297, 7.722, 10.506], [4.949, 4.838, 6.616], [9.747, 4.896, 9.971], [9.481, 3.463, 7.714], [6.614, 1.457, 5.818], [8.233, 0.871, 7.795], [0.058, 4.29, 5.428], [7.886, 10.362, 10.086], [5.356, 7.395, 16.626], [5.1, 6.746, 10.275], [1.112, 4.947, 7.796], [1.286, 8.006, 6.148], [0.024, 0.666, 10.952], [3.745, 2.138, 10.512], [4.82, 10.1, 6.183], [6.773, 6.34, 7.581], [0.44, 3.687, 14.22], [9.999, 8.061, 10.118], [9.26, 3.594, 6.097], [5.319, 1.043, 6.673], [2.742, 2.977, 9.527], [4.303, 5.743, 11.284], [3.291, 8.842, 9.792], [9.29, 6.03, 7.779], [9.034, 8.709, 6.069], [0.013, 8.662, 5.42], [8.076, 6.075, 6.697], [2.578, 8.879, 5.76], [1.52, 6.485, 5.671], [8.101, 0.973, 6.172], [5.785, 7.926, 14.004], [2.033, 7.478, 12.11], [9.716, 8.074, 11.738], [0.604, 8.074, 12.53], [3.565, 8.89, 8.189], [4.25, 2.17, 6.277], [4.721, 8.36, 10.507], [8.377, 1.528, 12.1], [6.89, 5.38, 23.874], [0.742, 3.68, 16.604], [4.178, 5.618, 23.974], [4.246, 9.303, 20.196], [3.388, 3.641, 12.739], [2.675, 0.472, 20.408], [0.287, 6.567, 15.723], [4.295, 1.715, 24.013], [8.202, 0.266, 24.016], [7.957, 10.236, 19.577], [2.462, 3.772, 20.538], [9.202, 8.796, 20.126], [1.556, 1.918, 18.84], [6.96, 7.308, 23.187], [1.396, 3.574, 22.404], [5.256, 7.33, 24.406], [10.476, 3.498, 23.993], [5.468, 5.344, 18.542], [2.653, 8.762, 19.087], [1.31, 3.94, 18.601], [6.022, 5.199, 15.27], [1.314, 10.351, 18.731], [8.27, 1.384, 21.674], [4.865, 7.269, 20.053], [9.552, 9.088, 23.809], [2.446, 6.539, 20.998], [3.956, 5.395, 20.107], [5.724, 9.16, 18.611], [9.44, 1.538, 19.992], [8.019, 8.066, 24.58], [8.305, 6.191, 22.042], [9.168, 5.117, 23.567], [5.685, 1.964, 22.58], [3.64, 2.024, 19.499], [2.709, 2.124, 22.931], [4.888, 5.405, 22.159], [0.071, 10.333, 20.529], [2.324, 5.03, 23.41], [2.973, 0.007, 24.173], [8.477, 9.021, 22.098], [6.38, 3.886, 22.425], [7.579, 0.463, 16.791], [3.237, 9.238, 21.946], [10.027, 3.464, 19.738], [10.251, 6.777, 24.053], [4.168, 8.944, 23.643], [4.455, 3.9, 16.287], [6.286, 7.267, 18.529], [4.625, 3.665, 24.488], [5.486, 0.025, 24.133], [8.013, 3.305, 23.472], [0.057, 8.572, 18.537], [10.469, 7.232, 20.819], [9.188, 5.465, 20.218], [2.924, 5.003, 15.485], [9.38, 1.81, 23.35], [5.998, 2.979, 17.485], [0.2, 0.36, 23.96], [7.994, 7.196, 19.626], [6.407, 0.548, 18.396], [6.822, 0.125, 22.507], [1.388, 7.151, 19.302], [7.764, 7.221, 16.94], [2.871, 7.358, 23.869], [1.682, 0.228, 22.44], [4.296, 0.902, 17.9], [1.288, 6.835, 22.662], [5.793, 8.779, 22.24], [0.316, 1.895, 21.843], [10.48, 5.006, 21.937], [0.83, 8.804, 22.776], [8.029, 4.852, 18.411], [5.943, 2.436, 12.322], [7.45, 4.235, 20.763], [3.346, 3.405, 17.91], [8.248, 5.559, 10.867], [9.338, 7.668, 15.993], [4.403, 9.247, 13.666], [5.284, 0.61, 20.293], [0.105, 5.666, 18.732], [3.279, 0.784, 16.125], [4.36, 2.269, 15.366], [3.1, 8.184, 13.066], [2.614, 5.692, 18.592], [1.981, 10.33, 16.915], [4.068, 9.872, 15.268], [8.26, 7.191, 14.606], [9.555, 9.46, 15.976], [7.575, 2.166, 19.181], [6.504, 6.911, 15.334], [5.102, 3.495, 20.195], [4.246, 0.278, 12.728], [7.763, 4.103, 11.742], [9.909, 0.735, 18.041], [4.223, 2.055, 12.266], [6.701, 3.818, 18.939], [9.718, 1.613, 15.586], [1.183, 5.044, 15.223]]}, "structure_after_r2SCAN": {"cell_angstrom": [10.5, 10.5, 30.0], "elements": "O O O Si O O Si Si O O O O O O Si O O Si Si O O O Si O O Si Si Si Si O O O Si Si O O O O O O O O O Si O Si O O O O O O Si Si Si O Si O Si O Si O O Si O Si Si O O O O O O O Hf Hf O O O Hf O O O Hf O Hf Hf O O O O Hf O Hf O O Hf O Hf O Hf O O Hf O Hf O O O O O O Hf O O O O Hf Hf Hf O O O O O Hf O Hf O O O Hf Hf Hf O O Hf O Hf O O O O O O O O Ti Ti Ti O O Ti O O O O O O O O W O O O O Ti W O Ti", "tags": "01010100010011000111100111110000001010000111001100110011100000001111001121211112211112222111111121111222212212222111221122211112121121122122112111111111111111111111111111", "positions_angstrom": [[1.491, 1.993, 9.042], [2.228, 4.316, 10.383], [9.067, 2.102, 5.536], [9.201, 0.466, 15.886], [9.126, 8.83, 7.694], [1.956, 5.956, 12.475], [10.117, 4.784, 8.418], [3.852, 3.66, 6.705], [1.049, 8.034, 7.761], [6.676, 6.439, 10.355], [8.272, 7.332, 5.694], [5.706, 0.946, 8.263], [7.139, 2.274, 9.872], [0.399, 10.198, 8.701], [5.2, 6.271, 7.32], [8.322, 10.027, 5.499], [3.523, 3.583, 8.265], [1.147, 0.579, 9.783], [3.0, 4.918, 11.671], [1.926, 1.676, 14.52], [8.9, 9.414, 12.172], [2.605, 4.09, 5.793], [10.39, 8.672, 8.696], [2.52, 10.264, 10.203], [8.939, 6.712, 11.977], [7.303, 2.615, 11.454], [8.93, 0.27, 11.292], [0.606, 2.568, 14.698], [1.323, 4.971, 6.168], [8.034, 4.657, 5.89], [4.728, 7.453, 6.314], [4.507, 6.543, 8.767], [7.152, 0.854, 9.014], [3.943, 8.838, 6.61], [2.284, 7.744, 10.467], [4.949, 4.838, 6.616], [9.774, 4.891, 9.967], [9.481, 3.463, 7.714], [6.614, 1.457, 5.818], [8.233, 0.871, 7.795], [0.058, 4.29, 5.428], [7.857, 10.356, 10.086], [5.406, 7.264, 16.046], [5.109, 6.796, 10.257], [1.112, 4.947, 7.796], [1.286, 8.006, 6.148], [-0.01, 0.668, 10.953], [3.651, 2.203, 10.638], [4.82, 10.1, 6.183], [6.773, 6.34, 7.581], [0.505, 3.757, 13.576], [9.973, 8.068, 10.105], [9.26, 3.594, 6.097], [5.319, 1.043, 6.673], [2.738, 2.994, 9.556], [4.276, 5.854, 11.282], [3.285, 8.879, 9.784], [9.29, 6.03, 7.779], [9.034, 8.709, 6.069], [0.013, 8.662, 5.42], [8.076, 6.075, 6.697], [2.578, 8.879, 5.76], [1.52, 6.485, 5.671], [8.101, 0.973, 6.172], [6.065, 7.913, 13.504], [2.03, 7.567, 12.075], [9.697, 8.096, 11.719], [0.6, 8.152, 12.489], [3.565, 8.89, 8.189], [4.25, 2.17, 6.277], [4.723, 8.407, 10.498], [8.317, 1.524, 12.091], [6.878, 5.299, 23.194], [0.797, 3.703, 15.935], [4.166, 5.536, 23.294], [4.179, 9.275, 19.498], [3.424, 3.806, 12.721], [2.639, 0.43, 19.723], [0.508, 6.638, 15.3], [4.282, 1.634, 23.334], [8.19, 0.185, 23.336], [7.921, 10.151, 18.878], [2.467, 3.68, 19.862], [9.145, 8.699, 19.439], [1.608, 1.852, 18.071], [6.947, 7.227, 22.508], [1.384, 3.492, 21.725], [5.244, 7.249, 23.727], [10.464, 3.417, 23.314], [5.49, 5.289, 17.956], [2.548, 8.729, 18.415], [1.32, 3.888, 17.882], [6.161, 5.132, 14.736], [1.282, 10.342, 18.01], [8.253, 1.297, 20.999], [4.766, 7.242, 19.399], [9.54, 9.007, 23.129], [2.401, 6.46, 20.315], [3.94, 5.336, 19.459], [5.654, 9.132, 17.966], [9.405, 1.474, 19.316], [8.006, 7.985, 23.901], [8.293, 6.109, 21.363], [9.156, 5.036, 22.888], [5.673, 1.883, 21.901], [3.653, 1.994, 18.857], [2.696, 2.043, 22.252], [4.876, 5.323, 21.479], [0.047, 10.224, 19.762], [2.312, 4.949, 22.731], [2.96, -0.074, 23.493], [8.465, 8.94, 21.419], [6.368, 3.805, 21.746], [7.597, 0.476, 16.092], [3.218, 9.19, 21.272], [10.04, 3.368, 19.044], [10.239, 6.696, 23.374], [4.155, 8.863, 22.964], [4.511, 3.874, 15.588], [6.241, 7.245, 17.919], [4.613, 3.584, 23.808], [5.474, -0.056, 23.454], [8.001, 3.223, 22.792], [-0.097, 8.398, 17.695], [10.451, 7.186, 20.113], [9.182, 5.385, 19.552], [2.981, 5.08, 15.048], [9.367, 1.728, 22.671], [5.993, 2.915, 16.828], [0.188, 0.279, 23.281], [7.945, 7.095, 19.031], [6.411, 0.475, 17.693], [6.81, 0.043, 21.828], [1.366, 7.069, 18.597], [7.773, 7.473, 16.474], [2.859, 7.277, 23.19], [1.669, 0.147, 21.76], [4.268, 0.863, 17.236], [1.276, 6.754, 21.982], [5.78, 8.698, 21.561], [0.297, 1.801, 21.152], [10.473, 4.929, 21.253], [0.818, 8.723, 22.097], [8.039, 4.768, 17.717], [5.913, 2.563, 12.242], [7.476, 4.138, 20.088], [3.408, 3.364, 17.226], [8.26, 5.575, 10.807], [9.575, 7.748, 15.755], [4.616, 9.226, 13.318], [5.242, 0.583, 19.597], [0.085, 5.584, 18.072], [3.28, 0.727, 15.557], [4.396, 2.23, 14.581], [3.144, 8.245, 12.983], [2.61, 5.628, 17.939], [1.956, 10.212, 16.174], [4.349, 9.874, 14.93], [8.518, 6.932, 14.371], [9.625, 9.489, 15.296], [7.551, 2.089, 18.515], [6.703, 6.85, 14.836], [5.114, 3.43, 19.56], [4.448, 0.246, 12.431], [7.815, 4.122, 11.703], [9.9, 0.695, 17.365], [4.229, 2.122, 12.445], [6.703, 3.764, 18.278], [9.773, 1.661, 14.933], [1.307, 5.182, 14.509]]}, "run_times": ["melt and quench of 2 cells with the learned potential PET-MAD, 64 runs (170 atoms): 3,708 to 6,446 s each on 4 vCPUs (AMD EPYC).", "r²SCAN relaxation, 128 runs (170 atoms): 111 to 1,023 s each on 16 vCPUs (AMD EPYC, Intel Xeon).", "HSE06 single point, 4 runs (170 atoms): 633 to 946 s each on 16 vCPUs (AMD EPYC, Intel Xeon)."]}